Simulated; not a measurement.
{"formula": "TiMoB2", "space_group": "Amm2", "property": "plasma frequency and Fermi velocity", "method": {"name": "r²SCAN", "program": "The DFT code and BoltzTraP2 26.3.1", "known_error": "In our tests on 28 metals, its plasma frequencies missed the measured ones by 13% in the median and were mostly too high, most of all in the magnets Fe and FeSn, at 1.7 and 2.6 times the measured."}, "notes": ["BoltzTraP2 interpolated the bands from 763 irreducible k-points. The sums over the Fermi surface are at 300 K, without spin–orbit coupling. The plasma frequency is Drude's, unscreened. All electrons are taken to have one mean free path λ, which isn't calculated. Correlations that make electrons heavier are left out."], "structure": {"cell": {"a": 3.075, "b": 3.167, "c": 8.426}, "sites": [["Ti", "2a", 0, 0, 0], ["Mo", "2b", 0.5, 0, 0.293], ["B", "2a", 0, 0, 0.7069], ["B", "2b", 0.5, 0, 0.5883]], "relaxed_in": "r²SCAN", "starting_structure": "a calculated one from the Materials Project"}, "values": {"plasma_frequency_eV": 3.28, "rms_fermi_velocity_1e5_m_per_s": 5.03, "resistivity_times_mean_free_path_1e-16_ohm_m2": 24.5, "lowest_plasma_frequency_eV": 2.78, "highest_plasma_frequency_eV": 3.51, "resistivity_times_mean_free_path_along_best_axis_1e-16_ohm_m2": 20.9, "resistivity_times_mean_free_path_along_worst_axis_1e-16_ohm_m2": 31.3}, "ground_state": {"method": "r²SCAN", "program": "dft", "energy_above_hull_meV_per_atom": 0, "magnetic_order": "none"}, "notes_on_the_results": {"notes": ["The plasma frequency is 3.51 eV along a, 3.50 along c and 2.78 along b, with a root mean square of 3.28. On their own k-mesh, these sums have 0.17 states per eV and atom at the Fermi level.", "The resistivity times λ is 20.9 × 10⁻¹⁶ Ω m² along a, 23.5 along c and 31.3 along b, with a harmonic mean of 24.5."]}, "run_times": {"this_property": ["r²SCAN single point with band energies, 3 runs (4 atoms, 1,080 k-points): from 11 s (bands at 288 k-points) to 15 s (bands at 763 k-points) on 4 vCPUs (AMD EPYC), summing to 40 s.", "BoltzTraP2, band interpolation and Boltzmann transport, 2 runs (4 atoms, 4 bands): 11 s (288 irreducible k-points) and 11 s (763 irreducible k-points) on 4 vCPUs (AMD EPYC).", "Together these used 4.1 vCPU-minutes."]}}